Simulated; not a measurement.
{"formula": "FeCoRuAl", "space_group": "F-43m", "property": "magnetic moments under pressure", "method": {"name": "r²SCAN, from cells of slightly less and more volume with the shape and atoms relaxed, at 0 K", "program": "dft", "known_error": "In our tests of r²SCAN on three strongly magnetic metals, the net moment's fall with pressure was within 12% of the measured one in two of them, but three times too small in YFe₂, and in 29 crystals whose d ln m/d ln V was 1 or more, another meta-GGA found no magnetic order in half, and typically differed by a factor of two in the rest."}, "notes": ["The remaining notes are on the crystal's structure and ground state.", "r²SCAN puts the magnetic metals Cr, Fe and Co too low in energy beside many of their compounds, so one that has been made can seem unstable, most of all where that element is among its competing phases.", "r²SCAN can give a metal moments that are too large, or that the real one lacks, and can choose the wrong order."], "structure": {"cell": {"a": 5.831}, "sites": [["Fe", "4a", 0, 0, 0], ["Co", "4c", 0.25, 0.25, 0.25], ["Ru", "4d", 0.75, 0.75, 0.75], ["Al", "4b", 0.5, 0.5, 0.5]], "relaxed_in": "r²SCAN", "starting_structure": "a calculated one from the Open Quantum Materials Database"}, "values": {"log_moment_slope_with_log_volume": 0.63, "hydrostatic_bulk_modulus_GPa": 205}, "ground_state": {"method": "r²SCAN", "program": "dft", "energy_above_hull_meV_per_atom": 103, "magnetic_order": "ferromagnetic"}, "notes_on_the_results": {"notes": ["With 2% less and more volume (steps of 0.02 in ln V), and the shape and atoms relaxed, in the same magnetic order, the pressure changes by +4.29 and −3.93 GPa, which is a bulk modulus of 205 GPa.", "The integral of the spin density's size, which is 1.40 μB per atom, changes by −1.31% when squeezed and by +1.21% when stretched, so d ln m/d ln V is 0.63. The net moment changes by −0.048 and +0.042 μB per formula unit."]}, "run_times": {"this_property": ["r²SCAN relaxation in a fixed cell, 3 runs (4 atoms, 16×16×16 k-mesh, spin-polarised, 1 step): 7 to 9 s each on 16 vCPUs, summing to 23 s."]}}